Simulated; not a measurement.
{"formula": "Li2CoFeO4", "space_group": "C2/c", "property": "Bader charges", "method": {"name": "r²SCAN+U (U = 2.3 eV on Co and 2.5 eV on Fe), with Bader's analysis of the density", "program": "our DFT code", "known_error": "In our tests on over 100 crystals, our DFT code's and VASP's mean charges of an element differed by 0.01 e in the median, and by about 0.3 e at most, in perchlorates, where our DFT code's match a calculation with all the electrons."}, "notes": ["A Bader charge is not an oxidation state: in a salt it's usually smaller, and in an alloy it also counts how the atoms share the space.", "Our own script averages the atoms' charges, and gives any maximum of the density on a bond between two like atoms of a non-metal or metalloid to those atoms.", "The remaining notes are on the crystal's structure and ground state.", "In our tests on oxides, the gap in r²SCAN with a U missed measured ones by 0.5 eV on average, and was about as often too wide as too narrow.", "r²SCAN+U can choose the wrong magnetic order, or give one to a crystal that really has none.", "With a U, an order of the d orbitals can distort a crystal far more than it really does."], "caution": "The crystal's structure or ground state is in some doubt; see the notes after the results.", "values": {"mean_charges_e": {"Li": 0.9, "Co": 1.69, "Fe": 1.87, "O": -1.34}, "mean_basin_volumes_Å3": {"Li": 3.0, "Co": 7.6, "Fe": 7.4, "O": 12.8}}, "structure": {"cell": {"a": 8.181, "b": 8.396, "c": 5.845, "beta": 134.14}, "sites": [["Li", "4a", 0, 0, 0], ["Li", "4c", 0.25, 0.25, 0], ["Co", "4b", 0, 0.5, 0], ["Fe", "4d", 0.25, 0.25, 0.5], ["O", "8f", 0.0033, 0.2546, 0.015], ["O", "8f", 0.2346, 0.4941, 0.4937]], "relaxed_in": "r²SCAN+U (U = 2.3 eV on Co and 2.5 eV on Fe)", "starting_structure": "a calculated one from the Alexandria database"}, "ground_state": {"method": "r²SCAN+U", "program": "our DFT code", "energy_above_hull_meV_per_atom": 92, "magnetic_order": "ferromagnetic", "kind_of_order_is_decided_in_this_method": false}, "notes_on_the_results": {"notes": ["The remaining notes are on the crystal's structure and ground state.", "The crystal's relaxation began in space group Imma with 16 atoms in the primitive cell, and didn't keep that symmetry.", "The gap depends on the magnetic order: on the k-points of the final runs in r²SCAN+U, an order with opposed spins at +3.0 meV per Co or Fe atom has a gap about 0.6 eV wider than the given order's."]}, "run_times": {"this_property": ["Our DFT code, r²SCAN+U single point with Bader charges (32 atoms, 150 k-points, spin-polarised): 3.0 min on 16 vCPUs (Intel Xeon)."]}}